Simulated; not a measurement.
{"formula": "ScCo3Ge2", "space_group": "C2/m", "property": "Bader charges", "method": {"name": "r²SCAN, with Bader's analysis of the density", "program": "our DFT code", "known_error": "In our tests on over 100 crystals, our DFT code's and VASP's mean charges of an element differed by 0.01 e in the median, and by about 0.3 e at most, in perchlorates, where our DFT code's match a calculation with all the electrons."}, "notes": ["Sites are numbered by element in the order of the structure's list, and are given only where an element's atoms differ by 0.05 e or more.", "A Bader charge is not an oxidation state: in a salt it's usually smaller, and in an alloy it also counts how the atoms share the space.", "Our own script averages the atoms' charges, and gives any maximum of the density on a bond between two like atoms of a non-metal or metalloid to those atoms.", "Electrons between the atoms, as in an electride, count as an atom's unless the density has a maximum there.", "The remaining notes are on the crystal's structure and ground state.", "r²SCAN puts the magnetic metals Cr, Fe and Co too low in energy beside many of their compounds, so one that has been made can seem unstable, most of all where that element is among its competing phases.", "r²SCAN can give a metal moments that are too large, or that the real one lacks, and can choose the wrong order."], "values": {"mean_charges_e": {"Sc": 1.62, "Co": -0.21, "Ge": -0.5}, "charges_of_unlike_sites_e": {"Co1": -0.18, "Co2": -0.05, "Co3": -0.26, "Co4": -0.34, "Co5": -0.2, "Ge1": -0.45, "Ge2": -0.33, "Ge3": -0.7}, "mean_basin_volumes_Å3": {"Sc": 11.1, "Co": 13.0, "Ge": 16.9}}, "structure": {"cell": {"a": 15.283, "b": 3.872, "c": 8.884, "beta": 106.52}, "sites": [["Sc", "2a", 0, 0, 0], ["Sc", "4i", 0.1635, 0, 0.7176], ["Co", "2d", 0, 0.5, 0.5], ["Co", "4i", 0.0385, 0, 0.3679], ["Co", "4i", 0.2058, 0, 0.394], ["Co", "4i", 0.3191, 0, 0.0225], ["Co", "4i", 0.384, 0, 0.8081], ["Ge", "4i", 0.1977, 0, 0.1325], ["Ge", "4i", 0.3537, 0, 0.5321], ["Ge", "4i", 0.4598, 0, 0.2104]], "relaxed_in": "r²SCAN", "starting_structure": "a calculated one from the Alexandria database"}, "ground_state": {"method": "r²SCAN", "program": "our DFT code", "energy_above_hull_meV_per_atom": 59, "magnetic_order": "antiferromagnetic"}, "run_times": {"this_property": ["Our DFT code, r²SCAN single point with Bader charges (36 atoms, 216 k-points, spin-polarised): 7.0 min on 16 vCPUs (Intel Xeon)."]}}